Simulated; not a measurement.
{"formula": "CsHoZnSe3", "space_group": "Cmcm", "property": "Bader charges", "method": {"name": "r²SCAN+rVV10, with Bader's analysis of the density", "program": "our DFT code", "known_error": "In our tests on ten compounds of lanthanides with 4f in the core, our DFT code's charge on the lanthanide was 0.03 to 0.08 e higher than VASP's, and no other element's differed by more."}, "notes": ["A Bader charge is not an oxidation state: in a salt it's usually smaller, and in an alloy it also counts how the atoms share the space.", "Our own script averages the atoms' charges, and gives any maximum of the density on a bond between two like atoms of a non-metal or metalloid to those atoms.", "The remaining notes are on the crystal's structure and ground state.", "Ho is calculated as trivalent, with its 4f electrons held in the core, so their moment and levels are left out. Its PAW file is pslibrary's, regenerated with an added f projector that was set by agreement with VASP.", "The gap in r²SCAN+rVV10 is usually too narrow, but the 4f levels that are left out, above all Pr's and Tb's, can really lie inside a wide gap, and make the real one narrower still."], "values": {"mean_charges_e": {"Cs": 0.81, "Ho": 1.9, "Zn": 0.73, "Se": -1.15}, "mean_basin_volumes_Å3": {"Cs": 37.2, "Ho": 15.7, "Zn": 14.1, "Se": 36.2}}, "structure": {"cell": {"a": 4.105, "b": 15.796, "c": 10.836}, "sites": [["Cs", "4c", 0, 0.2588, 0.25], ["Ho", "4a", 0, 0, 0], ["Zn", "4c", 0, 0.5407, 0.25], ["Se", "4c", 0, 0.946, 0.25], ["Se", "8f", 0, 0.3813, 0.5572]], "relaxed_in": "r²SCAN+rVV10", "starting_structure": "a measured one from the Crystallography Open Database"}, "ground_state": {"method": "r²SCAN+rVV10", "program": "our DFT code", "energy_above_hull_meV_per_atom": 0, "magnetic_order_without_4f_moments": "none"}, "run_times": {"this_property": ["Our DFT code, r²SCAN+rVV10 single point with Bader charges (12 atoms, 120 k-points): 43 s on 4 vCPUs (AMD EPYC)."]}}